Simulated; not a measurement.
{"material": "amorphous Si₀.₉Mg₀.₁O₁.₉ on InSb", "family": "amorphous insulators on silicon, germanium and other cubic channels", "design": {"channel": "InSb", "host": "Si", "guest": "Mg", "share": 0.1, "nitrogen": 0}, "what": "one cell of amorphous Si₀.₉Mg₀.₁O₁.₉", "formula": "Mg4O76Si36", "method": "Quenched from the melt with the learned potential PET-MAD, which also gave the vibrations, and relaxed with its cell in r²SCAN (our DFT code). The gap with vibrations is from one snapshot, so its difference from the gap at rest is noisy. A gap is at Γ. It passes over one filled level for every 20 anions, and up to as many empty ones that are spread over fewer than ten atoms. The optical permittivity is from r²SCAN in VASP.", "check_against_measurements": {"summary": "This method failed its check, against internal photoemission from one group on 12 channels and photoemission from seven groups on silicon. Between channels, a change in the insulator's conduction edge over the channel's valence edge was 0.68 eV off (root mean square), where 0.5 was allowed and predicting no change gives 0.70. A change of insulator was 0.69 eV off for electrons, against 0.64, and 0.87 for holes, against 0.92. Without silica, both were about twice as far off as predicting no change. Against internal photoemission, the conduction edges of insulators other than silica lay 0.5 eV too low on silicon, on average, and 0.5 eV too high on germanium. Barriers for holes were 0.7 eV too high on average, and Al₂O₃'s and HfO₂'s on silicon 0.9 to 2.3 eV too high. Nine of the alloy channels weren't compared, SiGe among them. The channel's gap, which the barrier for electrons subtracts, is unchecked, as are the density, the permittivity and the bonds.", "properties": {}}, "caveats": ["By our own rule, a cell is partly crystallised if its cations' strongest Bragg peak is over half a perfect crystal's. Glassy ones have 0.15 to 0.4 of it, and some lie between.", "The hybrid's gaps of these glasses can miss those of real films by about 2 eV either way. Silica's is 9.9 eV against a measured 8.9 (Afanas'ev and Stesmans, 2000)."], "quench_ps": 13.8, "partly_crystallised": false, "density_g_cm3": 2.393, "optical_permittivity_zz": 2.251, "gap_ev": {"r2scan": 5.432, "hse06": 6.542, "dielectric_dependent_pbe0": 9.308, "dielectric_dependent_pbe0_with_vibrations": 9.136}, "cations": {"Mg": {"anions_around": 4.5, "median_bond_angstrom": 2.121}, "Si": {"anions_around": 4.028, "median_bond_angstrom": 1.624}}, "largest_force_left_ev_angstrom": 0.034, "structure_from_learned_potential": {"lattice_angstrom": [[11.757, 0.0, 0.0], [0.0, 11.757, 0.0], [0.0, 0.0, 11.757]], "sites_fractional": [["O", 0.6595, 0.1112, 0.0365], ["Si", 0.9133, 0.199, 0.4612], ["O", 0.0986, 0.9739, 0.5992], ["Si", 0.9604, 0.0124, 0.6088], ["Si", 0.1267, 0.0703, 0.1987], ["O", 0.7019, 0.4832, 0.3067], ["O", 0.9385, 0.1469, 0.5865], ["Si", 0.4539, 0.196, 0.1998], ["Mg", 0.5155, 0.9916, 0.3868], ["O", 0.2492, 0.2242, 0.909], ["O", 0.8271, 0.6543, 0.6852], ["O", 0.5599, 0.8442, 0.3566], ["O", 0.3108, 0.7349, 0.8589], ["O", 0.613, 0.9866, 0.8526], ["Si", 0.2672, 0.2057, 0.0424], ["O", 0.9135, 0.2465, 0.0249], ["O", 0.8414, 0.8757, 0.3197], ["Si", 0.6533, 0.0686, 0.1654], ["O", 0.8659, 0.8648, 0.091], ["O", 0.3572, 0.0042, 0.4532], ["O", 0.216, 0.236, 0.6982], ["Si", 0.5289, 0.2995, 0.5287], ["O", 0.4455, 0.6168, 0.6843], ["Si", 0.1975, 0.7118, 0.778], ["O", 0.2186, 0.017, 0.2856], ["O", 0.2395, 0.3223, 0.1072], ["Si", 0.6579, 0.5152, 0.4317], ["Mg", 0.8325, 0.5751, 0.2414], ["O", 0.0298, 0.2009, 0.8386], ["Si", 0.4173, 0.7482, 0.6463], ["O", 0.001, 0.6448, 0.2903], ["Mg", 0.6754, 0.3763, 0.1823], ["Si", 0.334, 0.6451, 0.1941], ["O", 0.9616, 0.0374, 0.9771], ["O", 0.192, 0.4131, 0.5757], ["Si", 0.6249, 0.3145, 0.7595], ["O", 0.1088, 0.4888, 0.1634], ["O", 0.5321, 0.3036, 0.1983], ["O", 0.5153, 0.7876, 0.9251], ["O", 0.5075, 0.8357, 0.7079], ["Si", 0.0958, 0.9494, 0.7414], ["O", 0.8662, 0.4239, 0.1702], ["Si", 0.7823, 0.8375, 0.1978], ["O", 0.7849, 0.25, 0.4477], ["Si", 0.1226, 0.2616, 0.3633], ["O", 0.564, 0.2009, 0.4313], ["Si", 0.0223, 0.7142, 0.9528], ["Si", 0.0825, 0.6223, 0.1786], ["O", 0.2848, 0.7868, 0.6608], ["O", 0.1142, 0.8082, 0.4215], ["O", 0.4067, 0.6872, 0.3009], ["O", 0.5261, 0.0739, 0.2239], ["Si", 0.7718, 0.4532, 0.8894], ["Si", 0.2882, 0.0941, 0.3773], ["O", 0.1829, 0.1031, 0.0777], ["O", 0.1969, 0.3692, 0.325], ["O", 0.7705, 0.524, 0.5144], ["O", 0.9115, 0.0852, 0.3797], ["O", 0.7162, 0.1691, 0.2469], ["Si", 0.9261, 0.1548, 0.9203], ["O", 0.3341, 0.4268, 0.7451], ["O", 0.8719, 0.9367, 0.5363], ["O", 0.3289, 0.5065, 0.1995], ["O", 0.2014, 0.6895, 0.1955], ["O", 0.3633, 0.1855, 0.3043], ["O", 0.8008, 0.1318, 0.8637], ["O", 0.1088, 0.8193, 0.7664], ["O", 0.4228, 0.7597, 0.5085], ["O", 0.0609, 0.843, 0.9898], ["Si", 0.1198, 0.5301, 0.5891], ["Si", 0.7927, 0.6893, 0.8124], ["Si", 0.692, 0.1705, 0.3854], ["O", 0.9053, 0.4514, 0.9324], ["O", 0.3875, 0.6901, 0.0761], ["O", 0.7508, 0.3674, 0.7838], ["O", 0.6889, 0.94, 0.1794], ["O", 0.395, 0.1714, 0.0768], ["O", 0.5693, 0.4199, 0.4808], ["Si", 0.4121, 0.6956, 0.942], ["Si", 0.9802, 0.9299, 0.0581], ["Si", 0.4396, 0.5111, 0.7744], ["Si", 0.5001, 0.7313, 0.3941], ["O", 0.1758, 0.6061, 0.6882], ["O", 0.5882, 0.6328, 0.4324], ["O", 0.1781, 0.0392, 0.8027], ["O", 0.1212, 0.6509, 0.8856], ["O", 0.7279, 0.388, 0.0092], ["O", 0.1285, 0.5914, 0.4663], ["O", 0.9827, 0.509, 0.6107], ["O", 0.9027, 0.7199, 0.8858], ["O", 0.1966, 0.1754, 0.4433], ["O", 0.5467, 0.426, 0.7698], ["O", 0.9991, 0.6524, 0.075], ["Si", 0.165, 0.1776, 0.8118], ["Si", 0.8755, 0.5909, 0.5746], ["Mg", 0.2364, 0.869, 0.5113], ["Si", 0.2868, 0.3428, 0.646], ["O", 0.0826, 0.1898, 0.2519], ["O", 0.4414, 0.5659, 0.9006], ["O", 0.5966, 0.2122, 0.8473], ["O", 0.6089, 0.2615, 0.6343], ["O", 0.3955, 0.3001, 0.5667], ["O", 0.727, 0.5799, 0.8692], ["O", 0.7016, 0.0343, 0.4202], ["Si", 0.5835, 0.8527, 0.8238], ["Si", 0.6683, 0.1054, 0.898], ["O", 0.9595, 0.9847, 0.7445], ["O", 0.926, 0.6858, 0.4878], ["Si", 0.8721, 0.3755, 0.0456], ["Si", 0.8318, 0.9743, 0.4097], ["Si", 0.0469, 0.6934, 0.4182], ["Si", 0.2221, 0.4205, 0.1993], ["O", 0.7511, 0.7085, 0.201], ["O", 0.0054, 0.2936, 0.4287], ["O", 0.0323, 0.9757, 0.1767], ["O", 0.7061, 0.7941, 0.8077]]}, "structure_after_r2scan": {"lattice_angstrom": [[11.656, -0.282, 0.028], [-0.282, 11.634, -0.122], [0.028, -0.122, 11.902]], "sites_fractional": [["O", 0.6582, 0.1119, 0.0378], ["Si", 0.9169, 0.2003, 0.4648], ["O", 0.0981, 0.9747, 0.6], ["Si", 0.9597, 0.0104, 0.6069], ["Si", 0.1268, 0.0694, 0.198], ["O", 0.7082, 0.4875, 0.3187], ["O", 0.9406, 0.1463, 0.5872], ["Si", 0.4574, 0.1963, 0.2017], ["Mg", 0.5146, 0.9954, 0.391], ["O", 0.2576, 0.2208, 0.9088], ["O", 0.846, 0.6607, 0.689], ["O", 0.5678, 0.8486, 0.3722], ["O", 0.3112, 0.7344, 0.8588], ["O", 0.6165, 0.9873, 0.8505], ["Si", 0.2707, 0.2051, 0.0415], ["O", 0.9141, 0.2594, 0.0275], ["O", 0.8349, 0.8771, 0.3134], ["Si", 0.651, 0.0666, 0.1644], ["O", 0.8576, 0.8614, 0.0869], ["O", 0.3538, 0.0064, 0.4515], ["O", 0.2104, 0.2282, 0.6985], ["Si", 0.5242, 0.2919, 0.5283], ["O", 0.4471, 0.6136, 0.6844], ["Si", 0.1965, 0.7113, 0.7765], ["O", 0.2162, 0.0158, 0.2833], ["O", 0.2384, 0.3224, 0.104], ["Si", 0.6547, 0.5153, 0.4396], ["Mg", 0.8345, 0.5865, 0.2506], ["O", 0.0331, 0.203, 0.8467], ["Si", 0.4189, 0.7437, 0.6459], ["O", 0.0063, 0.6429, 0.2903], ["Mg", 0.6777, 0.3947, 0.1819], ["Si", 0.341, 0.6509, 0.1903], ["O", 0.9519, 0.0437, 0.9848], ["O", 0.1881, 0.4054, 0.574], ["Si", 0.6202, 0.3122, 0.7587], ["O", 0.1102, 0.4885, 0.1618], ["O", 0.5421, 0.3045, 0.2052], ["O", 0.5218, 0.7853, 0.9186], ["O", 0.5139, 0.8346, 0.7038], ["Si", 0.0897, 0.9452, 0.7385], ["O", 0.8575, 0.4396, 0.1641], ["Si", 0.7729, 0.836, 0.1935], ["O", 0.7895, 0.2513, 0.4515], ["Si", 0.1274, 0.2638, 0.3625], ["O", 0.5644, 0.1927, 0.4323], ["Si", 0.0226, 0.7179, 0.9552], ["Si", 0.0872, 0.6234, 0.1783], ["O", 0.2876, 0.7837, 0.6645], ["O", 0.1217, 0.8038, 0.4274], ["O", 0.4153, 0.6925, 0.297], ["O", 0.5224, 0.0718, 0.2217], ["Si", 0.7706, 0.456, 0.8845], ["Si", 0.2867, 0.0946, 0.3761], ["O", 0.1843, 0.0995, 0.0776], ["O", 0.2033, 0.374, 0.3214], ["O", 0.7583, 0.5243, 0.5321], ["O", 0.9143, 0.0865, 0.381], ["O", 0.7201, 0.1625, 0.2502], ["Si", 0.9258, 0.1618, 0.9273], ["O", 0.3299, 0.422, 0.7412], ["O", 0.8713, 0.9324, 0.5299], ["O", 0.3335, 0.5111, 0.1916], ["O", 0.2089, 0.6933, 0.1967], ["O", 0.3658, 0.1876, 0.305], ["O", 0.8013, 0.1404, 0.8668], ["O", 0.1059, 0.8145, 0.759], ["O", 0.4186, 0.7539, 0.5092], ["O", 0.0588, 0.8523, 0.9871], ["Si", 0.1176, 0.5224, 0.5885], ["Si", 0.7964, 0.6922, 0.811], ["Si", 0.6952, 0.1692, 0.3862], ["O", 0.9045, 0.461, 0.9288], ["O", 0.3923, 0.6967, 0.0727], ["O", 0.7496, 0.3677, 0.779], ["O", 0.6803, 0.9357, 0.1746], ["O", 0.3982, 0.1765, 0.079], ["O", 0.563, 0.4146, 0.4807], ["Si", 0.4124, 0.6958, 0.9389], ["Si", 0.9735, 0.9326, 0.057], ["Si", 0.4382, 0.5078, 0.7732], ["Si", 0.503, 0.7315, 0.3986], ["O", 0.1731, 0.5997, 0.6897], ["O", 0.5851, 0.6314, 0.4372], ["O", 0.1719, 0.0351, 0.8075], ["O", 0.1174, 0.6542, 0.8848], ["O", 0.7244, 0.3915, 0.0026], ["O", 0.1288, 0.5843, 0.4677], ["O", 0.978, 0.5003, 0.6076], ["O", 0.8997, 0.7214, 0.8951], ["O", 0.1974, 0.1777, 0.441], ["O", 0.5435, 0.4231, 0.7708], ["O", 0.0061, 0.6574, 0.0775], ["Si", 0.1658, 0.1747, 0.8157], ["Si", 0.876, 0.587, 0.5784], ["Mg", 0.2457, 0.8677, 0.5157], ["Si", 0.2813, 0.3356, 0.6423], ["O", 0.0861, 0.1899, 0.2514], ["O", 0.4358, 0.5638, 0.8986], ["O", 0.5941, 0.2111, 0.8483], ["O", 0.6006, 0.257, 0.6346], ["O", 0.3889, 0.2904, 0.5641], ["O", 0.7238, 0.5801, 0.8604], ["O", 0.7026, 0.0338, 0.4231], ["Si", 0.5899, 0.852, 0.8187], ["Si", 0.6677, 0.1097, 0.9006], ["O", 0.9532, 0.9781, 0.74], ["O", 0.9262, 0.6744, 0.4831], ["Si", 0.8681, 0.3871, 0.0413], ["Si", 0.8296, 0.9734, 0.4078], ["Si", 0.0515, 0.6862, 0.42], ["Si", 0.2235, 0.4221, 0.1955], ["O", 0.7405, 0.704, 0.1984], ["O", 0.0118, 0.2969, 0.4295], ["O", 0.0259, 0.9747, 0.1769], ["O", 0.7127, 0.7965, 0.8007]]}, "run_times": ["r²SCAN and HSE06 on the channel's crystal in our DFT code (8 atoms): 59 s on 16 vCPUs (AMD EPYC).", "melt, quench and vibrations of the glass with PET-MAD, 6 runs (116 atoms): 1,085 to 1,237 s each on 4 vCPUs (Intel Xeon).", "r²SCAN relaxation of the glass in our DFT code, 6 runs (116 atoms): 180 to 485 s each on 16 vCPUs (AMD EPYC, Intel Xeon).", "levels of the glass in our DFT code, once with HSE06 and twice with dielectric-dependent PBE0, 6 runs (116 atoms): 208 to 313 s each on 16 vCPUs (AMD EPYC).", "melt and quench of the insulator on the channel with PET-MAD, 10 runs (303 atoms): 1,390 to 2,011 s each on 16 vCPUs (AMD EPYC).", "r²SCAN relaxation of the stack in our DFT code, 10 runs (303 atoms): 459 to 1,261 s each on 16 vCPUs (AMD EPYC, Intel Xeon)."]}